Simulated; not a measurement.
{"formula": "GdNi", "space_group": "Cmcm", "property": "relaxed structure and ground state", "method": {"name": "RPBE", "program": "dft", "in_general": "The crystal is relaxed with density functional theory in a plane-wave PAW code, using RPBE, a GGA functional, with spin. DFT starts from a learned potential's guess (PET-MAD or PET-OMat) where that lies near the starting structure, and from the starting structure too where the guess goes far. A few collinear magnetic orders are tried wherever a moment survives, and the relaxation keeps the starting symmetry unless such an order lowers it. All this is at 0 K, for perfectly ordered crystals, without zero-point energy, spin–orbit coupling, a Hubbard U or long-range dispersion forces."}, "structure": {"cell": {"a": 3.841, "b": 10.58, "c": 4.229}, "sites": [["Gd", "4c", 0, 0.1387, 0.25], ["Ni", "4c", 0, 0.4293, 0.25]], "relaxed_in": "RPBE", "starting_structure": "a measured one from the Crystallography Open Database", "before_relaxation": {"space_group": "Cmcm", "cell": {"a": 3.778, "b": 10.365, "c": 4.221}, "sites": [["Gd", "4c", 0, 0.14, 0.25], ["Ni", "4c", 0, 0.428, 0.25]]}}, "values": {"volume_Å3_per_atom": 21.48, "density_g_per_cm3": 8.35, "formation_energy_eV_per_atom": -0.402, "band_gap_eV": 0.0, "magnetic_order": "antiferromagnetic", "net_spin_moment_μB_per_formula_unit": 0.0, "largest_atomic_spin_moment_μB": 6.99}, "measured": ["Measured at an unlisted temperature: a = 3.778 Å, b = 10.365 Å and c = 4.221 Å (Blanco et al., Journal of Physics: Condensed Matter 4, 8233, 1992; COD 1539780). The relaxed volume is 4.0% larger. In the measured cell, the relaxed fractional coordinates put every atom within 0.02 Å of its measured place."], "notes_on_the_results": {"notes": ["Relaxed GdNi: space group Cmcm, 4 atoms in the primitive cell, 21.48 Å³ per atom, 8.35 g/cm³", "Neighbours: Gd has 7 Ni (2 at 2.93, 4 at 2.95 and 1 at 3.08 Å) and 6 Gd (2 at 3.62 and 4 at 3.70 Å). Ni has 2 Ni at 2.59 Å (109° apart) and 7 Gd (2 at 2.93, 4 at 2.95 and 1 at 3.08 Å).", "Formation energy: −0.402 eV per atom, from ferromagnetic hcp Gd (space group P6_3/mmc) and ferromagnetic fcc Ni (space group Fm-3m).", "Magnetism: undecided, since the lowest states are too close to rank with confidence. One has a net moment of 7.2 μB per formula unit, and the results here are for another, which is antiferromagnetic, with no net moment. Spins are opposed in all of the Gd–Gd pairs at 3.62 Å and in half at 3.70 Å. The spins form (110) layers 1.0 to 2.6 Å apart, two up and two down. The moments within atomic spheres, whose radii are about 0.4 of each atom's shortest bond and so grow with it, are Gd ±6.99, Ni ±0.04 μB.", "This is the lowest state found from nine collinear starts. On the structure relaxed from parallel spins, rougher runs with fewer k-points give the states these energies in meV per Gd, by the share of Gd–Gd pairs that are opposed: this order (all at 3.62 Å, half at 3.70 Å and all at 3.84 Å), −1.8; parallel, 0; half at 3.62 Å, half at 3.70 Å and all at 3.84 Å, +1.2; half at 3.62 Å, half at 3.70 Å and none at 3.84 Å, +4.0. With the full k-points, and relaxed only where that promised a gain, this state lies 2.1 meV per Gd below parallel spins. This order promised next to none, so its structure is the one to which the parallel start relaxed. The list leaves out further states, from +5.6 up.", "Band gap (RPBE): none, so it is a metal. The density of states at the Fermi level, averaged over about 0.1 eV, is 0.83 per eV per atom."]}, "run_times": {"this_calculation": ["RPBE single point, 13 runs (spin-polarised): from 7 s (4 atoms, 540 k-points, light settings) to 38 s (8 atoms, 288 k-points, light settings) on 4 vCPUs, summing to 3.5 min.", "RPBE single point, 2 runs (8 atoms, spin-polarised): 31 s (1,280 k-points) and 37 s (200 k-points, light settings) on 16 vCPUs.", "RPBE relaxation (4 atoms, 480 k-points, spin-polarised, 6 steps): 21 s on 4 vCPUs (Intel Xeon).", "RPBE relaxation, 2 runs (4 atoms, spin-polarised, 6 steps): 26 s (2,560 k-points) and 65 s (2,808 k-points) on 16 vCPUs.", "RPBE single point with band energies (8 atoms, 1,280 k-points, bands at 378 k-points, spin-polarised): 29 s on 16 vCPUs (AMD EPYC).", "Together these used 66 vCPU-minutes."]}}